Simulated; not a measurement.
{"formula": "InGaSb2", "space_group": "P-4m2", "property": "Bader charges", "method": {"name": "r²SCAN+rVV10, with Bader's analysis of the density", "program": "our DFT code", "known_error": "In our tests on over 100 crystals, our DFT code's and VASP's mean charges of an element differed by 0.01 e in the median, and by about 0.3 e at most, in perchlorates, where our DFT code's match a calculation with all the electrons."}, "notes": ["A Bader charge is not an oxidation state: in a salt it's usually smaller, and in an alloy it also counts how the atoms share the space.", "Our own script averages the atoms' charges, and gives any maximum of the density on a bond between two like atoms of a non-metal or metalloid to those atoms.", "The values leave out spin–orbit coupling."], "caution": "The crystal's structure or ground state is in some doubt; see the notes after the results.", "values": {"mean_charges_e": {"In": 0.5, "Ga": 0.4, "Sb": -0.45}, "mean_basin_volumes_Å3": {"In": 27.0, "Ga": 21.2, "Sb": 38.9}}, "structure": {"cell": {"a": 4.455, "c": 6.346}, "sites": [["In", "1a", 0, 0, 0], ["Ga", "1c", 0.5, 0.5, 0.5], ["Sb", "2g", 0, 0.5, 0.2674]], "relaxed_in": "r²SCAN+rVV10", "starting_structure": "a calculated one from the Materials Project"}, "ground_state": {"method": "r²SCAN+rVV10", "program": "our DFT code", "energy_above_hull_meV_per_atom": 17, "magnetic_order": "none"}, "notes_on_the_results": {"notes": ["The remaining notes are on the crystal's structure and ground state.", "Another structure of this formula, one from Alexandria in space group I-42d, lies 11 meV per atom below the crystal.", "In r²SCAN+rVV10, a gap as narrow as this crystal's is often half the real one, or less."]}, "run_times": {"this_property": ["Our DFT code, r²SCAN+rVV10 single point with Bader charges (4 atoms, 1,694 k-points): 20 s on 4 vCPUs (AMD EPYC)."]}}